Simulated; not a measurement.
{"material": "amorphous In₇₉Sn₁₃Ga₈ oxide", "nominal_atomic_percent": {"Ga": 3.12, "In": 30.8, "O": 61.01, "Sn": 5.07}, "how_its_cells_were_made": "The learned potential PET-MAD-S 1.6 cooled 6 melts of about 100 atoms (starting temperature 3400 to 3600 K) at 76 to 670 K/ps, with its pressure corrected to DFT's, to 45% of their starting temperature, and then to 300 K in a few ps. VASP, in r²SCAN+rVV10 without spin, then relaxed each glass's atoms and volume at 0 K. Springs kept the hot anions from pairing. So fast a quench leaves more disorder than a real glass has, and the composition may really crystallise or unmix.", "cell": "Number 2 of 6. One cell's values scatter about the glass's.", "atoms_in_the_cell": {"Ga": 3, "In": 31, "O": 61, "Sn": 5}, "structure": {"method": "A learned potential's quench, last relaxed in r²SCAN+rVV10 by our DFT code.", "cubic_cell_side_angstrom": 10.893, "positions_angstrom": {"Ga": [[10.32, 2.02, 7.46], [10.78, 0.31, 4.75], [0.64, 4.58, 9.24]], "In": [[1.99, 1.82, 9.49], [1.09, 6.87, 1.09], [6.33, 8.08, 8.11], [5.87, 6.07, 0.31], [1.54, 10.19, 7.59], [8.89, 7.83, 9.92], [3.8, 7.91, 5.94], [8.3, 7.05, 5.09], [8.47, 4.75, 8.48], [9.12, 6.23, 2.03], [0.43, 7.21, 7.81], [2.7, 9.77, 3.16], [2.01, 2.23, 3.33], [6.02, 9.83, 5.27], [7.39, 2.23, 6.28], [4.92, 1.06, 0.98], [4.52, 0.12, 8.58], [2.21, 4.1, 6.53], [7.49, 10.72, 10.59], [0.73, 6.75, 4.62], [9.12, 9.84, 7.31], [5.42, 3.2, 8.98], [4.23, 1.5, 5.77], [0.46, 10.32, 10.57], [3.58, 6.29, 8.93], [10.0, 9.18, 2.19], [3.3, 4.23, 1.05], [6.42, 8.55, 2.25], [7.92, 1.05, 3.02], [3.7, 8.88, 0.02], [4.0, 6.51, 3.26]], "O": [[9.04, 2.02, 1.45], [5.01, 6.64, 7.23], [9.48, 3.35, 10.05], [4.36, 4.84, 10.28], [10.26, 5.84, 9.04], [10.53, 8.9, 8.77], [1.41, 0.32, 3.77], [2.8, 2.77, 5.1], [0.77, 4.82, 5.29], [10.61, 5.05, 1.1], [4.97, 9.41, 7.13], [6.69, 5.59, 4.79], [0.18, 3.07, 3.0], [6.74, 1.77, 10.29], [9.36, 5.5, 4.08], [2.91, 0.88, 7.43], [1.82, 5.61, 8.07], [1.6, 3.8, 10.6], [8.73, 1.01, 7.38], [3.45, 2.37, 1.89], [5.36, 10.3, 10.31], [7.71, 4.69, 1.82], [4.09, 10.61, 4.7], [4.71, 7.56, 1.53], [7.61, 8.71, 6.23], [5.05, 7.57, 9.73], [0.29, 0.71, 8.65], [5.11, 4.96, 2.27], [10.21, 7.3, 6.07], [8.2, 2.93, 4.25], [2.47, 10.24, 9.64], [7.9, 6.76, 8.4], [9.37, 10.13, 0.35], [10.88, 10.07, 6.16], [6.93, 4.5, 10.06], [0.01, 7.4, 2.9], [10.07, 7.59, 0.61], [6.96, 0.66, 4.87], [9.31, 3.62, 6.83], [7.42, 7.39, 0.64], [6.74, 4.02, 7.41], [10.76, 1.96, 5.56], [5.37, 8.11, 4.22], [2.2, 8.23, 7.23], [4.03, 1.9, 9.96], [3.95, 10.24, 1.64], [1.22, 9.27, 1.44], [2.38, 5.66, 2.23], [6.84, 10.55, 1.77], [0.9, 1.4, 0.44], [3.67, 5.72, 5.21], [4.05, 4.04, 7.52], [2.51, 7.95, 4.21], [5.63, 1.5, 7.4], [7.77, 9.45, 8.96], [0.91, 3.15, 8.04], [6.39, 2.39, 2.04], [8.25, 7.99, 3.17], [2.34, 7.29, 10.37], [5.57, 3.19, 5.01], [9.51, 10.68, 3.55]], "Sn": [[6.56, 4.01, 3.37], [10.04, 3.74, 4.74], [7.77, 3.16, 0.42], [5.33, 4.92, 6.16], [10.75, 3.06, 0.93]]}}, "density": {"method": "The volume that VASP's r²SCAN+rVV10 gave after the learned potential's quench.", "known_error": "It was 4% from the measured density (root mean square) in 45 oxide glasses and dense films.", "g_per_cm3": 6.86}, "thermal_conductivity": {"method": "Calculated by the harmonic theory of Allen and Feldman, in r²SCAN+rVV10 without spin, by our plane-wave PAW DFT code. That relaxed the cell's atoms again at its volume, to 0.003 eV/Å, and found its force constants by perturbation theory, at 500 eV and Γ. They were interpolated to 4×4×4 wavevectors, with the long-ranged forces of the Born charges. A mode's diffusivity sums its couplings to the others by the heat flux, and we gave that sum's delta function a Gaussian's standard deviation of 0.98 meV, which is four spacings of the lower half of the modes. The modes have Bose–Einstein statistics, and the structure is frozen at every temperature. Anharmonicity, the long free paths of sound waves, any electrons' heat and a film's interfaces are left out.", "known_error": "It usually reads low, and it failed its check on films. For about 55 bulk oxide glasses at room temperature, it gave a median 0.8 of the measured value, and 0.65 to 1.1 for eight in ten. About a quarter of those were measured as diffusivities, which we multiplied by our own heat capacities. For 19 oxide and nitride films the median was 0.8 too, but that range was 0.5 to 1.6, and it predicted the changes between one laboratory's films no better than assuming none. In–Zn and In–Ga–Zn oxides read 0.45 to 0.75, and no oxide of Hf or Zr could be checked. Other temperatures are nearly unchecked, and the cold values can be much lower still, as Si₃N₄'s was at 100 K.", "cautions": ["Some of these results are doubtful; see the notes after them."], "at_300_k_w_per_m_k": 0.854, "along_x_y_and_z_at_300_k_w_per_m_k": [0.883, 0.881, 0.799], "by_temperature_w_per_m_k": {"100 K": 0.483, "150 K": 0.634, "200 K": 0.736, "250 K": 0.806, "300 K": 0.854, "400 K": 0.912, "500 K": 0.943, "600 K": 0.961}, "notes_on_the_results": {"cautions": ["In this cell, the Bragg reflections are near or over our limit for a glass, so there may be some crystalline order."]}}, "dielectric_response": {"method": "Perturbation theory in r²SCAN+rVV10 by our DFT code, on a shifted 2×2×2 mesh, with the ions' part from the harmonic modes at Γ. One soft mode can dominate that part in a cell.", "known_error": "These weren't themselves checked against measurements. In 356 oxide cells both constants were a median 2% above those of a method in VASP, whose static constant erred by about 25% against measured oxides. That one was 1.6 to 1.8 times too high for five of nine films with much La or Zr, and only 0.4 to 0.6 of the four highest measured constants, those of Nb₂O₅, SrTa₂O₆, LaLuO₃ and a bismuth borate.", "electronic_dielectric_constant": 4.47, "static_dielectric_constant": 18.1, "mean_born_charges_e": {"Ga": 2.98, "In": 3.31, "O": -2.16, "Sn": 4.04}}, "notes_on_the_results": {"remarks": ["3 of the 6 melts showed Bragg peaks at first, and ended amorphous only when cooled again, faster."]}, "run_times": ["r²SCAN+rVV10 relaxation, perturbation theory with a field and Allen–Feldman sums in our DFT code (100 atoms): 602 s on 16 vCPUs (AMD EPYC)."]}